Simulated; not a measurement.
{"material": "amorphous SiO₂/largely crystalline HfO₂ with an oxide layer of 50% Sm and 50% Sr", "family": "dipole layers between amorphous silica and largely crystalline hafnia", "design": {"dopant": "Sm", "codopant": "Sr", "share": 50}, "added_cations_1e14_per_cm2": {"Sm": 3.63, "Sr": 3.63}, "method": "Learned potentials made this structure. NEP89 quenched the two films, and PET-MAD relaxed them, and then, with every mass set to 25 u, melted the middle of the stack at 5000 K, held it at 3200 K for 4.5 ps, cooled it to 1400 K in 9 ps and then to 100 K, and relaxed it. r²SCAN in our DFT code at 500 eV (PAW, Γ point, dipole correction) then relaxed it for up to 12 steps, towards 0.12 eV/Å. Atoms tagged 0 stayed where the potentials put them, and those tagged 2 moved as one body. The undoped stacks' and crystalline oxides' values were calculated beforehand in our DFT code, with the same PAW files. A threshold shift is the vacuum step of a blank, which is the same stack with a layer of HfO₂, less this stack's. The learned potential is poor for open 4f shells, so it melted Y in place of Sm, and only the DFT relaxation tells the two apart. There Sm is trivalent, with its 4f electrons held in the core, so their levels are left out of the gap.", "check_against_measurements": "This method missed its check: for six elements, differences between mean shifts were 0.32 V off, where 0.25 was allowed and predicting no change gives 0.44. That supports a large change's direction, and not its size. The other quantities are unchecked. No measured shift was compared for Sm. Measured with Sr alone, in other stacks: the most negative of five caps of unknown dose (Kirsch et al., Applied Physics Letters, 2008), whose shifts were 0.25 to 0.6 V in size (Sivasubramani et al., VLSI Symposium 2007).", "limits": "There is no silicon channel, gate metal or fixed charge, and the layer was put at the interface by hand. The potentials have no explicit long-range electrostatics. PET-MAD's energies favour large dipoles more than r²SCAN's do, so it probably exaggerates differences between layers. The slab's free faces can set its gap. The melt's height is fixed by an assumed volume for each oxide, which the added thickness mostly repeats.", "note": "This is one small glass. Its step scatters from glass to glass by 0.6 to 1.2 V, depending on the layer, so only the mean of many is a prediction. A state's shares are as our DFT code divides it among the atoms, and another division would give other shares.", "caution": "Some of these results are doubtful; see the notes after them.", "zero_of_the_shifts": "The blank only adds HfO₂ to HfO₂, which should shift nothing, yet its vacuum step lies 0.26 ± 0.05 V from that of the stack with no layer, for an unknown cause. So the zero of these shifts is unsure by about that much, and those from the blank were mostly more negative than the measured ones.", "threshold_shift_of_all_cells_V": {"mean": -0.923, "standard_error": 0.067, "cells": 128, "mean_from_the_stack_with_no_layer": -0.659}, "r2SCAN": {"vacuum_step_hafnia_less_silica_eV": -0.061, "slab_gap_eV": 4.021, "highest_filled_state_shares": {"O": 0.95, "Si": 0.0, "Hf": 0.04, "Sr": 0.01, "Sm": 0.0}, "lowest_empty_state_shares": {"O": 0.66, "Si": 0.26, "Hf": 0.0, "Sr": 0.02, "Sm": 0.05}, "threshold_shift_V": -1.942, "largest_force_left_eV_per_angstrom": 0.059, "dopants": {"Sm": {"effective_coordination_number": 5.21, "oxygen_bond_angstrom": 2.319, "share_of_its_oxygens_on_Si": 0.61, "share_of_its_oxygens_on_Hf": 0.44}, "Sr": {"effective_coordination_number": 5.67, "oxygen_bond_angstrom": 2.561, "share_of_its_oxygens_on_Si": 0.67, "share_of_its_oxygens_on_Hf": 0.48}}, "Si_O_Si_bridges": 41, "oxygens_on_one_Si": 14, "O_O_bonds": 0}, "structure_from_the_learned_potentials": {"cell_angstrom": [10.5, 10.5, 30.0], "elements": "O O Si O Si Si Si O O O O Si O O O O O O O Si O Si O Si O Si Si O O Si O Si O O O O O Si O O Si O Si Si O O Si O O O O Si Si O O O Si O Si O O O O O O O O Si O Si Si O Hf O O Hf O Hf O O Hf O Hf O O O O O Hf Hf O O Hf O O O O Hf O O Hf O O O O O O O Hf Hf O O O O Hf O Hf O Hf Hf O O Hf Hf Hf O O Hf O O Hf O Hf O O O O Hf O Hf O O O O O Sr Sm O O O O Sm Sm O O Sr O Sr O Sm O Sr", "tags": "011100011011011010010101011011011011110001000101111110110001100010011101221111111222212112211211212112111122122121222221122211212222211122112121111111111111111111", "positions_angstrom": [[1.367, 3.552, 9.276], [0.537, 4.857, 11.565], [6.902, 4.831, 9.791], [6.572, 4.112, 19.046], [2.68, 0.043, 7.481], [1.785, 3.06, 7.779], [7.221, 2.867, 6.164], [4.769, 7.23, 13.052], [6.463, 8.429, 11.444], [1.906, 1.447, 7.712], [6.683, 0.497, 11.397], [3.408, 6.872, 13.936], [5.672, 4.278, 8.868], [7.94, 9.748, 14.395], [2.721, 8.045, 14.699], [3.459, 10.0, 8.827], [3.003, 3.146, 14.0], [0.466, 3.497, 6.854], [2.461, 7.602, 8.806], [4.945, 8.484, 12.09], [6.526, 1.433, 5.763], [0.79, 6.208, 12.523], [8.234, 2.994, 7.517], [7.355, 9.664, 10.819], [9.153, 5.465, 6.787], [5.449, 5.697, 15.876], [7.937, 0.824, 14.157], [6.089, 9.77, 6.997], [8.852, 9.198, 11.239], [5.567, 0.762, 12.574], [8.081, 5.749, 9.105], [10.474, 9.026, 11.099], [4.912, 9.831, 12.962], [5.876, 3.805, 6.377], [7.815, 4.613, 13.219], [0.582, 10.196, 12.032], [6.419, 5.722, 11.116], [3.825, 3.143, 12.667], [10.291, 7.312, 8.1], [7.688, 7.738, 7.575], [4.943, 3.433, 7.688], [10.288, 5.942, 13.79], [8.811, 6.591, 7.908], [9.366, 3.856, 6.634], [3.839, 0.305, 6.333], [3.801, 8.454, 10.954], [5.399, 0.698, 6.729], [7.313, 3.57, 10.792], [2.912, 3.62, 11.366], [4.882, 6.19, 17.32], [2.353, 6.186, 12.874], [1.382, 3.569, 10.923], [0.122, 1.066, 12.728], [5.242, 8.067, 8.787], [5.234, 3.994, 12.701], [4.046, 5.758, 14.956], [3.756, 8.474, 9.358], [8.5, 3.417, 5.245], [6.584, 8.789, 8.164], [4.358, 1.684, 12.124], [0.535, 2.368, 11.75], [1.533, 9.385, 7.184], [3.312, 3.668, 7.478], [7.314, 9.8, 9.213], [6.438, 1.383, 13.787], [0.505, 9.265, 9.577], [5.182, 1.82, 7.92], [10.134, 9.278, 17.373], [8.978, 1.308, 12.892], [6.668, 4.388, 12.112], [1.046, 8.33, 8.363], [0.582, 1.334, 14.227], [8.437, 9.676, 23.221], [4.939, 0.611, 24.748], [4.982, 6.89, 20.859], [1.483, 0.194, 19.406], [1.365, 9.433, 21.066], [4.946, 5.548, 19.325], [8.506, 9.446, 21.06], [4.911, 9.399, 20.988], [10.249, 2.771, 20.61], [10.184, 5.544, 22.939], [1.432, 4.425, 23.225], [3.187, 0.288, 22.936], [3.185, 5.535, 22.93], [10.174, 9.211, 19.044], [10.187, 0.293, 22.928], [9.825, 7.969, 16.543], [1.46, 5.416, 19.342], [6.686, 7.011, 24.321], [1.434, 0.61, 24.749], [3.166, 6.651, 19.176], [4.823, 0.003, 19.105], [1.432, 3.052, 24.699], [3.26, 4.11, 19.018], [10.142, 6.558, 19.02], [4.931, 3.053, 24.703], [8.437, 5.414, 19.374], [3.184, 3.009, 22.743], [6.8, 9.46, 19.154], [6.67, 2.778, 20.579], [8.434, 5.864, 24.755], [3.06, 9.317, 19.162], [1.501, 4.138, 21.059], [1.392, 6.866, 20.883], [1.481, 1.634, 20.833], [10.185, 8.267, 22.742], [6.685, 8.265, 22.738], [6.724, 8.042, 20.63], [10.186, 7.014, 24.327], [4.936, 5.862, 24.744], [4.94, 4.153, 21.061], [10.187, 3.017, 22.741], [8.41, 4.168, 21.031], [3.186, 7.008, 24.318], [3.186, 8.261, 22.734], [10.187, 1.76, 24.323], [6.687, 0.292, 22.931], [6.687, 1.758, 24.326], [3.26, 2.772, 20.537], [8.448, 1.661, 20.818], [8.437, 0.61, 24.749], [1.436, 9.675, 23.22], [3.186, 1.758, 24.327], [10.171, 7.92, 20.672], [8.418, 4.897, 17.342], [8.435, 8.305, 24.694], [3.184, 7.99, 20.689], [4.935, 8.303, 24.692], [8.438, 3.052, 24.696], [4.935, 4.42, 23.224], [6.687, 5.54, 22.933], [8.436, 4.427, 23.226], [1.02, 10.13, 17.149], [5.015, 1.628, 20.56], [8.456, 6.885, 20.932], [1.438, 8.304, 24.693], [4.937, 9.674, 23.22], [3.116, 1.334, 18.907], [8.432, 0.24, 19.38], [1.438, 5.863, 24.75], [10.274, 4.072, 19.129], [6.681, 3.013, 22.745], [5.635, 4.083, 16.042], [6.966, 1.555, 18.701], [6.925, 8.737, 16.682], [10.196, 5.771, 16.451], [6.79, 6.674, 19.088], [0.307, 7.548, 11.699], [1.594, 5.602, 17.288], [4.912, 9.833, 17.294], [10.383, 1.528, 16.284], [9.778, 3.686, 13.634], [0.011, 3.654, 15.651], [8.373, 1.868, 15.376], [3.082, 8.082, 17.004], [10.255, 1.365, 18.939], [3.015, 3.874, 16.246], [8.894, 10.351, 17.231], [7.206, 3.139, 17.06], [6.616, 6.65, 15.329], [7.868, 7.267, 13.397]]}, "structure_after_r2SCAN": {"cell_angstrom": [10.5, 10.5, 30.0], "elements": "O O Si O Si Si Si O O O O Si O O O O O O O Si O Si O Si O Si Si O O Si O Si O O O O O Si O O Si O Si Si O O Si O O O O Si Si O O O Si O Si O O O O O O O O Si O Si Si O Hf O O Hf O Hf O O Hf O Hf O O O O O Hf Hf O O Hf O O O O Hf O O Hf O O O O O O O Hf Hf O O O O Hf O Hf O Hf Hf O O Hf Hf Hf O O Hf O O Hf O Hf O O O O Hf O Hf O O O O O Sr Sm O O O O Sm Sm O O Sr O Sr O Sm O Sr", "tags": "011100011011011010010101011011011011110001000101111110110001100010011101221111111222212112211211212112111122122121222221122211212222211122112121111111111111111111", "positions_angstrom": [[1.367, 3.552, 9.276], [0.668, 4.956, 11.541], [6.879, 4.871, 9.792], [6.965, 4.43, 18.969], [2.68, 0.043, 7.481], [1.785, 3.06, 7.779], [7.221, 2.867, 6.164], [4.822, 7.379, 13.045], [6.526, 8.524, 11.45], [1.906, 1.447, 7.712], [6.775, 0.601, 11.354], [3.487, 7.017, 13.934], [5.672, 4.278, 8.868], [8.151, 9.916, 14.365], [2.738, 8.173, 14.669], [3.459, 10.0, 8.827], [3.095, 3.306, 13.993], [0.466, 3.497, 6.854], [2.461, 7.602, 8.806], [5.008, 8.614, 12.083], [6.526, 1.433, 5.763], [0.916, 6.309, 12.496], [8.234, 2.994, 7.517], [7.415, 9.74, 10.815], [9.153, 5.465, 6.787], [5.667, 5.979, 15.787], [8.141, 0.976, 14.08], [6.089, 9.77, 6.997], [8.916, 9.277, 11.244], [5.698, 0.903, 12.559], [8.081, 5.749, 9.105], [10.534, 9.1, 11.106], [5.0, 9.984, 12.922], [5.876, 3.805, 6.377], [7.886, 4.869, 13.161], [0.706, 10.268, 11.978], [6.365, 5.822, 11.04], [3.923, 3.295, 12.666], [10.291, 7.312, 8.1], [7.688, 7.738, 7.575], [4.943, 3.433, 7.688], [10.407, 6.112, 13.748], [8.811, 6.591, 7.908], [9.366, 3.856, 6.634], [3.839, 0.305, 6.333], [3.849, 8.54, 10.95], [5.399, 0.698, 6.729], [7.328, 3.674, 10.837], [3.031, 3.739, 11.328], [5.264, 6.562, 17.24], [2.47, 6.278, 12.865], [1.496, 3.657, 10.906], [0.272, 1.163, 12.645], [5.242, 8.067, 8.787], [5.304, 4.172, 12.758], [4.199, 5.974, 14.974], [3.756, 8.474, 9.358], [8.5, 3.417, 5.245], [6.584, 8.789, 8.164], [4.502, 1.852, 12.131], [0.675, 2.442, 11.661], [1.533, 9.385, 7.184], [3.312, 3.668, 7.478], [7.314, 9.8, 9.213], [6.62, 1.508, 13.74], [0.505, 9.265, 9.577], [5.182, 1.82, 7.92], [10.453, 9.563, 17.294], [9.13, 1.385, 12.762], [6.706, 4.58, 12.12], [1.046, 8.33, 8.363], [0.772, 1.451, 14.113], [8.848, 10.032, 23.107], [5.35, 0.968, 24.634], [5.379, 7.237, 20.762], [1.899, 0.526, 19.303], [1.766, 9.774, 20.941], [5.339, 5.888, 19.242], [8.901, 9.785, 20.96], [5.332, 9.749, 20.869], [10.639, 3.106, 20.496], [10.595, 5.9, 22.826], [1.843, 4.781, 23.111], [3.598, 0.644, 22.823], [3.596, 5.892, 22.816], [10.499, 9.517, 18.95], [10.598, 0.65, 22.815], [10.03, 8.304, 16.442], [1.869, 5.757, 19.248], [7.098, 7.368, 24.208], [1.846, 0.966, 24.636], [3.563, 7.003, 19.08], [5.275, 0.374, 18.994], [1.843, 3.408, 24.586], [3.682, 4.448, 18.916], [10.552, 6.878, 18.904], [5.342, 3.41, 24.589], [8.837, 5.745, 19.27], [3.595, 3.366, 22.629], [7.199, 9.746, 19.042], [7.038, 3.106, 20.504], [8.845, 6.22, 24.642], [3.48, 9.678, 19.053], [1.898, 4.479, 20.938], [1.797, 7.21, 20.78], [1.883, 1.971, 20.716], [10.596, 8.623, 22.629], [7.096, 8.621, 22.625], [7.122, 8.363, 20.536], [10.597, 7.37, 24.214], [5.347, 6.219, 24.631], [5.338, 4.508, 20.956], [10.598, 3.374, 22.628], [8.828, 4.502, 20.916], [3.598, 7.365, 24.204], [3.597, 8.618, 22.62], [10.598, 2.116, 24.209], [7.098, 0.649, 22.818], [7.098, 2.114, 24.213], [3.646, 3.116, 20.438], [8.829, 2.005, 20.692], [8.848, 0.967, 24.635], [1.847, 10.032, 23.107], [3.597, 2.115, 24.214], [10.573, 8.241, 20.578], [8.75, 5.238, 17.235], [8.846, 8.662, 24.581], [3.588, 8.351, 20.578], [5.346, 8.66, 24.578], [8.849, 3.408, 24.583], [5.346, 4.777, 23.11], [7.098, 5.896, 22.819], [8.847, 4.784, 23.113], [1.385, 10.339, 17.067], [5.37, 1.973, 20.502], [8.86, 7.211, 20.824], [1.849, 8.66, 24.58], [5.348, 10.031, 23.107], [3.506, 1.697, 18.761], [8.8, 0.549, 19.304], [1.849, 6.219, 24.637], [10.675, 4.384, 18.993], [7.092, 3.37, 22.632], [5.866, 4.368, 15.968], [7.233, 1.811, 18.66], [7.276, 8.898, 16.659], [10.597, 6.093, 16.319], [7.188, 6.996, 18.989], [0.392, 7.625, 11.669], [2.028, 5.866, 17.206], [5.318, 10.193, 17.177], [10.743, 1.782, 16.253], [9.859, 3.78, 13.598], [0.296, 3.894, 15.568], [8.664, 2.116, 15.174], [3.47, 8.448, 16.911], [10.641, 1.668, 18.85], [3.331, 4.026, 16.27], [9.235, 10.677, 17.15], [7.528, 3.428, 16.954], [6.798, 6.915, 15.156], [8.139, 7.481, 13.35]]}, "notes_on_the_results": {"known_limit": "Where our DFT code holds a lanthanide's 4f shell in the core, it uses pslibrary's PAW files with an added f projector. That projector was set by agreement with VASP, so a repeat in VASP isn't wholly independent. "}, "run_times": ["melt and quench of 2 cells with the learned potential PET-MAD, 64 runs (162 atoms): 2,085 to 5,682 s each on 4 vCPUs (AMD EPYC, Intel Xeon).", "r²SCAN relaxation in our DFT code, 128 runs (162 atoms): 158 to 825 s each on 16 vCPUs (AMD EPYC, Intel Xeon).", "HSE06 single point in our DFT code, 4 runs (162 atoms): 717 to 1,024 s each on 16 vCPUs (Intel Xeon)."]}